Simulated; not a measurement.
{"formula": "HfFeGa2", "space_group": "Pnma", "property": "Bader charges", "method": {"name": "r²SCAN, with Bader's analysis of the density", "program": "our DFT code", "known_error": "In our tests on over 100 crystals, our DFT code's and VASP's mean charges of an element differed by 0.01 e in the median, and by about 0.3 e at most, in perchlorates, where our DFT code's match a calculation with all the electrons."}, "notes": ["Sites are numbered by element in the order of the structure's list, and are given only where an element's atoms differ by 0.05 e or more.", "A Bader charge is not an oxidation state: in a salt it's usually smaller, and in an alloy it also counts how the atoms share the space.", "Our own script averages the atoms' charges, and gives any maximum of the density on a bond between two like atoms of a non-metal or metalloid to those atoms.", "Electrons between the atoms, as in an electride, count as an atom's unless the density has a maximum there.", "The values leave out spin–orbit coupling.", "The remaining notes are on the crystal's structure and ground state.", "r²SCAN puts the magnetic metals Cr, Fe and Co too low in energy beside many of their compounds, so one that has been made can seem unstable, most of all where that element is among its competing phases.", "r²SCAN can give a metal moments that are too large, or that the real one lacks, and can choose the wrong order."], "caution": "The crystal's structure or ground state is in some doubt; see the notes after the results.", "values": {"mean_charges_e": {"Hf": 1.36, "Fe": -0.29, "Ga": -0.53}, "charges_of_unlike_sites_e": {"Fe1": -0.22, "Fe2": -0.33, "Ga1": -0.32, "Ga2": -0.65, "Ga3": -0.62, "Ga4": -0.65, "Ga5": -0.48}, "mean_basin_volumes_Å3": {"Hf": 14.9, "Fe": 13.5, "Ga": 16.6}}, "structure": {"cell": {"a": 9.828, "b": 8.416, "c": 8.928}, "sites": [["Hf", "4c", 0.1798, 0.25, 0.1611], ["Hf", "8d", 0.0455, 0.5277, 0.6697], ["Fe", "4a", 0, 0, 0], ["Fe", "8d", 0.2471, 0.0017, 0.9187], ["Ga", "4c", 0.0942, 0.25, 0.8562], ["Ga", "4c", 0.1308, 0.25, 0.4834], ["Ga", "4c", 0.3816, 0.25, 0.9317], ["Ga", "4c", 0.3942, 0.25, 0.3889], ["Ga", "8d", 0.1834, 0.5831, 0.1701]], "relaxed_in": "r²SCAN", "starting_structure": "a measured one from the Crystallography Open Database"}, "ground_state": {"method": "r²SCAN", "program": "our DFT code", "energy_above_hull_meV_per_atom": 3, "magnetic_order": "antiferromagnetic"}, "notes_on_the_results": {"notes": ["The remaining notes are on the crystal's structure and ground state.", "In its magnetic order, a distortion shifts atoms by up to 0.02 Å, which is averaged out in the structure that is given."]}, "run_times": {"this_property": ["Our DFT code, r²SCAN single point with Bader charges (96 atoms, 64 k-points, spin-polarised): 41 min on 32 vCPUs (AMD EPYC)."]}}